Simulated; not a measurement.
{"formula": "K2Na2HgSb2", "space_group": "R-3m", "property": "orbital make-up of the electronic states", "method": {"name": "r²SCAN+rVV10, with Löwdin's projections of the states", "program": "our DFT code", "known_error": "In our tests on 61 crystals, our DFT code and VASP agreed within 0.05 eV on a centre and 1 point on a share nine times in ten, but another choice of orbitals often changes a share by 10 to 60% of itself, and typically moves a centre by 0.1 eV, or by 0.3 for an early metal's d and 0.7 for a metal's p."}, "notes": ["Our DFT code projects the states on free atoms' orbitals, made orthogonal by Löwdin's method, and our own script averages over energy, so counts and shares are approximate.", "A shell's centre is the mean energy of the middle 80% of its filled states, over all its element's atoms, and its marks are the means around their 10% and 90% points. Its count includes its share of the bonds, so a formally empty shell has one too.", "Energies are from the valence-band top, and states are counted down to −17 eV. A shell may have gaps between its marks, so its centre is a mean and needn't be a level. Weight in a distant band can pull a mark far out, and the centre too.", "The shares of the highest filled and the lowest empty state are means over any states that are degenerate with them. Those within 0.3 eV can differ, since a flatter band nearby can outweigh that state.", "These states are calculated without spin–orbit coupling, which would split Hg 5d and Sb 5p.", "The remaining notes are on the crystal's structure and ground state.", "Without spin–orbit coupling, a narrow gap in r²SCAN+rVV10 of a compound of Sb, Te, Hg or Tl can be too wide as well as too narrow.", "With spin–orbit coupling a gap in r²SCAN+rVV10 is usually too narrow, so it needn't be nearer the real one than the gap without."], "caution": "Some of these results are doubtful; see the notes after them.", "values": {"filled_shells": {"K 3p": {"electrons_per_atom": 6.0, "centre_eV": -14.49, "lower_mark_eV": -14.6, "upper_mark_eV": -14.4}, "Hg 5d": {"electrons_per_atom": 9.9, "centre_eV": -7.05, "lower_mark_eV": -7.8, "upper_mark_eV": -6.7}, "Sb 5s": {"electrons_per_atom": 1.8, "centre_eV": -8.19, "lower_mark_eV": -9.4, "upper_mark_eV": -5.5}, "Sb 5p": {"electrons_per_atom": 4.6, "centre_eV": -0.97, "lower_mark_eV": -2.8, "upper_mark_eV": -0.2}}, "shares_within_0.3_eV_of_the_valence_band_top_percent": {"Sb 5p": 94, "Hg 5d": 2, "the rest": 5}, "shares_within_0.3_eV_of_the_conduction_band_bottom_percent": {"Sb 5p": 9, "Sb 5s": 3, "the rest": 87}, "shares_of_the_highest_filled_state_percent": {"Sb 5p": 95, "Hg 5d": 2, "the rest": 3}, "shares_of_the_lowest_empty_state_percent": {"Sb 5s": 26, "Sb 5p": 10, "Hg 5d": 2, "the rest": 61}}, "structure": {"cell": {"a": 5.597, "c": 30.179}, "sites": [["K", "6c", 0, 0, 0.2054], ["Na", "6c", 0, 0, 0.3936], ["Hg", "3a", 0, 0, 0], ["Sb", "6c", 0, 0, 0.0876]], "relaxed_in": "r²SCAN+rVV10", "starting_structure": "a calculated one from the Open Quantum Materials Database"}, "ground_state": {"method": "r²SCAN+rVV10", "program": "our DFT code", "energy_above_hull_meV_per_atom": 66, "magnetic_order": "none"}, "notes_on_the_results": {"notes": ["The highest energy at which K 3p holds most of the states is −14.41 eV, and the next band begins 5.00 eV above that.", "The rest of the states lies in shells that aren't named, such as most elements' outer s, or in no orbital, as between the atoms. At the conduction-band bottom it is so large that the named shells are a poor description. Most metals' empty p shells aren't projected on, so their neighbours' counts and shares take in part of that weight."]}, "run_times": {"this_property": ["Our DFT code, r²SCAN+rVV10 single point with density of states (7 atoms, 6×6×6 k-mesh, 12×12×12 k-mesh for the density of states): 32 s on 16 vCPUs (Intel Xeon)."]}}